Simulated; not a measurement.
{"formula": "La6Ni3Cu", "space_group": "P2_1/m", "property": "Bader charges", "method": {"name": "r²SCAN, with Bader's analysis of the density", "program": "our DFT code", "known_error": "In our tests on over 100 crystals, our DFT code's and VASP's mean charges of an element differed by 0.01 e in the median, and by about 0.3 e at most, in perchlorates, where our DFT code's match a calculation with all the electrons."}, "notes": ["Sites are numbered by element in the order of the structure's list, and are given only where an element's atoms differ by 0.05 e or more.", "A Bader charge is not an oxidation state: in a salt it's usually smaller, and in an alloy it also counts how the atoms share the space.", "Our own script averages the atoms' charges, and gives any maximum of the density on a bond between two like atoms of a non-metal or metalloid to those atoms.", "Electrons between the atoms, as in an electride, count as an atom's unless the density has a maximum there."], "caution": "The crystal's structure or ground state is in some doubt; see the notes after the results.", "structure": {"cell": {"a": 10.738, "b": 3.881, "c": 14.3, "beta": 110.71}, "sites": [["La", "2e", -0.0024, 0.25, 0.1164], ["La", "2e", 0.2771, 0.25, 0.821], ["La", "2e", 0.3227, 0.25, 0.5872], ["La", "2e", 0.3312, 0.25, 0.3294], ["La", "2e", 0.6514, 0.25, 0.9107], ["La", "2e", 0.9548, 0.25, 0.6068], ["Ni", "2e", 0.1735, 0.25, 0.9914], ["Ni", "2e", 0.5753, 0.25, 0.5215], ["Ni", "2e", 0.8382, 0.25, 0.3408], ["Cu", "2e", 0.5538, 0.25, 0.2367]], "relaxed_in": "r²SCAN", "starting_structure": "a calculated one from the Alexandria database"}, "values": {"mean_charges_e": {"La": 0.92, "Ni": -1.41, "Cu": -1.28}, "charges_of_unlike_sites_e": {"La1": 0.87, "La2": 1.03, "La3": 1.12, "La4": 0.69, "La5": 1.0, "La6": 0.78, "Ni1": -1.62, "Ni2": -1.1, "Ni3": -1.51}, "mean_basin_volumes_Å3": {"La": 29.7, "Ni": 24.5, "Cu": 27.0}}, "ground_state": {"method": "r²SCAN", "program": "our DFT code", "energy_above_hull_meV_per_atom": 55, "magnetic_order": "ferromagnetic", "kind_of_order_is_decided_in_this_method": false}, "notes_on_the_results": {"notes": ["The remaining notes are on the crystal's structure and ground state.", "The magnetic order is undecided, since a rougher run with opposed spins, which are slight within the atomic spheres, ended near or below parallel spins and wasn't followed up. DFT often gives a metal weak moments that the real one lacks, so this one's may not be real."]}, "run_times": {"this_property": ["Our DFT code, r²SCAN single point with Bader charges (20 atoms, 168 k-points, spin-polarised): 11 min on 16 vCPUs (Intel Xeon)."]}}